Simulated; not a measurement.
{"formula": "MgNiO2", "space_group": "P4/mmm", "property": "orbital make-up of the electronic states", "method": {"name": "r²SCAN+U (U = 2.4 eV on Ni), with Löwdin's projections of the states", "program": "our DFT code", "known_error": "In our tests on eleven compounds of Cr to Ni, VASP's U, which acts on other orbitals than our DFT code's, gave the d states 1 to 9 points more of the valence edge, in one made the lowest empty state another band's, and moved the d states' centre up by up to 0.4 eV and the anion's p down by up to 0.6 in the five where those were compared, while another choice of orbitals often changes a share by 10 to 60% of itself."}, "notes": ["Our DFT code projects the states on free atoms' orbitals, made orthogonal by Löwdin's method, and our own script averages over energy, so counts and shares are approximate.", "A shell's centre is the mean energy of the middle 80% of its filled states, over all its element's atoms, and its marks are the means around their 10% and 90% points. Its count includes its share of the bonds, so a formally empty shell has one too.", "What a shell has below the lowest energy that is counted, as in the 2s bands of N, O and F, is left out, so its count can be short.", "Energies are from the valence-band top, and states are counted down to −12 eV. A shell may have gaps between its marks, so its centre is a mean and needn't be a level. Weight in a distant band can pull a mark far out, and the centre too.", "The U lowers the filled states of the shell that it acts on and raises the empty ones, so these figures depend on its size.", "The shares of the highest filled and the lowest empty state are means over any states that are degenerate with them. Those within 0.3 eV can differ, since a flatter band nearby can outweigh that state.", "The rest of the states lies in shells that aren't named, such as most elements' outer s, or in no orbital, as between the atoms. Most metals' empty p shells aren't projected on, so their neighbours' counts and shares take in part of that weight.", "The remaining notes are on the crystal's structure and ground state.", "In our tests on oxides of divalent Mn or Ni, the gap in r²SCAN with a U was mostly too narrow, by up to 1.8 eV.", "r²SCAN+U can choose the wrong magnetic order, or give one to a crystal that really has none."], "structure": {"cell": {"a": 2.963, "c": 4.182}, "sites": [["Mg", "1a", 0, 0, 0], ["Ni", "1d", 0.5, 0.5, 0.5], ["O", "1b", 0, 0, 0.5], ["O", "1c", 0.5, 0.5, 0]], "relaxed_in": "r²SCAN+U (U = 2.4 eV on Ni)", "starting_structure": "a calculated one from the Open Quantum Materials Database"}, "values": {"filled_shells": {"Ni 3d": {"electrons_per_atom": 8.2, "centre_eV": -2.5, "lower_mark_eV": -5.1, "upper_mark_eV": -0.7}, "O 2p": {"electrons_per_atom": 5.4, "centre_eV": -2.73, "lower_mark_eV": -5.2, "upper_mark_eV": -0.6}}, "shares_within_0.3_eV_of_the_valence_band_top_percent": {"O 2p": 67, "Ni 3d": 31, "the rest": 2}, "shares_within_0.3_eV_of_the_conduction_band_bottom_percent": {"Ni 3d": 82, "O 2p": 5, "the rest": 12}, "shares_of_the_highest_filled_state_percent": {"O 2p": 74, "Ni 3d": 24, "the rest": 2}, "shares_of_the_lowest_empty_state_percent": {"Ni 3d": 82, "O 2p": 1, "the rest": 17}}, "ground_state": {"method": "r²SCAN+U", "program": "our DFT code", "energy_above_hull_meV_per_atom": 0, "magnetic_order": "antiferromagnetic"}, "run_times": {"this_property": ["Our DFT code, r²SCAN+U single point with density of states (8 atoms, 225 k-points, 2,736-point k-mesh for the density of states, spin-polarised): 10 s on 16 vCPUs (AMD EPYC)."]}}